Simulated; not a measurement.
{"material": "amorphous SiO₂/largely crystalline HfO₂ with an oxide layer of 50% Ba and 50% Pa", "family": "dipole layers between amorphous silica and largely crystalline hafnia", "design": {"dopant": "Ba", "codopant": "Pa", "share": 50}, "added_cations_1e14_per_cm2": {"Ba": 3.63, "Pa": 3.63}, "method": "Learned potentials made this structure. NEP89 quenched the two films, and PET-MAD relaxed them, and then, with every mass set to 25 u, melted the middle of the stack at 5000 K, held it at 3200 K for 4.5 ps, cooled it to 1400 K in 9 ps and then to 100 K, and relaxed it. r²SCAN at 500 eV (PAW, Γ point, dipole correction) then relaxed it for up to 12 steps, towards 0.12 eV/Å. Atoms tagged 0 stayed where the potentials put them, and those tagged 2 moved as one body. The undoped stacks' and crystalline oxides' values were calculated beforehand in the DFT code, with the same PAW files. A threshold shift is the vacuum step of a blank, which is the same stack with a layer of HfO₂, less this stack's.", "check_against_measurements": "This method missed its check: for six elements, differences between mean shifts were 0.32 V off, where 0.25 was allowed and predicting no change gives 0.44. That supports a large change's direction, and not its size. The other quantities are unchecked. No measured shift was compared for Ba. No measured shift was compared for Pa.", "limits": "There is no silicon channel, gate metal or fixed charge, and the layer was put at the interface by hand. The potentials have no explicit long-range electrostatics. PET-MAD's energies favour large dipoles more than r²SCAN's do, so it probably exaggerates differences between layers. The slab's free faces can set its gap. The melt's height is fixed by an assumed volume for each oxide, which the added thickness mostly repeats.", "note": "This is one small glass. Its step scatters from glass to glass by 0.6 to 1.2 V, depending on the layer, so only the mean of many is a prediction. A state's shares are as the DFT code divides it among the atoms, and another division would give other shares.", "zero_of_the_shifts": "The blank only adds HfO₂ to HfO₂, which should shift nothing, yet its vacuum step lies 0.26 ± 0.05 V from that of the stack with no layer, for an unknown cause. So the zero of these shifts is unsure by about that much, and those from the blank were mostly more negative than the measured ones.", "threshold_shift_of_all_cells_V": {"mean": -0.665, "standard_error": 0.073, "cells": 128, "mean_from_the_stack_with_no_layer": -0.401}, "r2SCAN": {"vacuum_step_hafnia_less_silica_eV": -0.157, "slab_gap_eV": 2.584, "highest_filled_state_shares": {"Si": 0.0, "O": 0.96, "Hf": 0.04, "Ba": 0.0, "Pa": 0.0}, "lowest_empty_state_shares": {"Si": 0.0, "O": 0.1, "Hf": 0.0, "Ba": 0.0, "Pa": 0.9}, "threshold_shift_V": -1.537, "largest_force_left_eV_per_angstrom": 0.106, "dopants": {"Ba": {"effective_coordination_number": 5.81, "oxygen_bond_angstrom": 2.774, "share_of_its_oxygens_on_Si": 0.71, "share_of_its_oxygens_on_Hf": 0.54}, "Pa": {"effective_coordination_number": 5.3, "oxygen_bond_angstrom": 2.164, "share_of_its_oxygens_on_Si": 0.37, "share_of_its_oxygens_on_Hf": 0.47}}, "Si_O_Si_bridges": 38, "oxygens_on_one_Si": 20, "O_O_bonds": 0}, "structure_from_the_learned_potentials": {"cell_angstrom": [10.5, 10.5, 30.0], "elements": "Si O O O O O Si O O O O O Si Si O Si O O O Si O O O Si O Si Si Si O O Si Si O Si Si Si O O O Si Si O Si O O Si O O O O O Si O Si O O O O Si O Si O Si O O O O O O O O O O O O O O O Hf Hf O O O O O Hf Hf Hf Hf O O O O O O O Hf O Hf Hf O Hf O Hf Hf O O O O O Hf O O O O O O Hf O O O Hf O O Hf Hf O Hf O O Hf O Hf Hf O Hf O O O O O O Hf Hf O Ba O O Ba Pa Ba Pa O O Pa O Pa O O O Ba O O O O O", "tags": "1101111100111111100001001000011101100010000010000010101010100010111001111112221212212121112122112122222122211121121221121211111222122122111222111111111111111111111111", "positions_angstrom": [[10.39, 2.465, 11.648], [10.457, 2.814, 16.491], [5.498, 1.942, 7.82], [3.437, 7.049, 10.529], [0.626, 2.128, 19.039], [4.573, 6.651, 12.976], [2.312, 6.528, 9.464], [10.207, 6.893, 12.429], [8.62, 5.064, 6.721], [3.021, 6.167, 8.027], [10.411, 1.83, 10.15], [1.392, 3.184, 11.74], [4.458, 6.124, 11.48], [9.702, 4.175, 16.936], [4.452, 1.948, 12.958], [1.314, 6.428, 16.316], [3.915, 0.201, 15.973], [2.45, 4.68, 5.818], [6.457, 4.384, 8.049], [3.416, 8.642, 6.282], [3.221, 0.674, 7.46], [6.372, 8.324, 9.449], [1.993, 8.897, 7.077], [6.089, 3.212, 6.998], [1.146, 10.479, 17.325], [8.752, 9.887, 7.343], [2.376, 6.126, 6.512], [6.188, 8.374, 7.832], [5.011, 3.895, 5.995], [3.962, 1.508, 9.91], [2.163, 4.584, 11.502], [5.072, 3.216, 13.729], [9.232, 0.253, 6.043], [7.086, 7.051, 10.243], [8.721, 7.47, 12.798], [0.744, 7.982, 7.604], [3.233, 3.182, 7.813], [9.786, 8.64, 7.515], [1.142, 7.62, 9.148], [7.53, 5.58, 7.836], [8.826, 3.444, 6.622], [0.48, 1.343, 7.66], [0.002, 1.269, 6.101], [3.533, 9.895, 5.251], [8.052, 6.086, 9.315], [3.462, 3.5, 6.214], [7.404, 2.807, 6.15], [4.726, 8.61, 7.215], [8.807, 0.345, 8.662], [3.287, 2.171, 5.307], [3.969, 4.194, 14.369], [3.953, 1.818, 8.362], [1.316, 7.864, 17.084], [2.821, 0.724, 5.854], [1.913, 5.587, 12.759], [9.991, 2.781, 5.694], [3.792, 4.599, 11.375], [9.069, 2.975, 8.164], [5.659, 5.803, 17.742], [6.768, 6.92, 7.414], [9.789, 1.638, 8.721], [0.836, 6.633, 6.674], [0.517, 5.963, 13.475], [7.237, 9.408, 7.169], [4.763, 4.666, 18.512], [9.033, 3.292, 11.837], [0.1, 1.161, 12.564], [3.229, 7.18, 5.6], [1.272, 0.677, 5.34], [7.932, 7.737, 11.416], [8.218, 1.556, 18.772], [5.902, 6.083, 10.758], [0.774, 6.859, 14.812], [0.9, 4.419, 20.474], [9.26, 2.005, 21.109], [10.062, 5.326, 24.7], [2.004, 5.332, 24.739], [7.572, 3.584, 22.931], [9.851, 0.092, 14.136], [0.856, 0.076, 24.32], [9.912, 7.303, 19.369], [10.099, 3.575, 22.742], [2.006, 8.825, 24.739], [6.368, 3.09, 20.346], [4.806, 5.338, 24.681], [3.568, 0.25, 20.031], [3.437, 8.83, 23.204], [8.249, 3.26, 19.946], [7.866, 7.072, 19.874], [8.192, 8.809, 21.006], [4.808, 1.837, 24.682], [3.3, 9.402, 18.403], [10.098, 7.078, 22.743], [4.847, 7.082, 22.722], [5.651, 10.285, 19.51], [6.368, 8.909, 15.67], [8.69, 5.333, 23.227], [6.657, 0.249, 12.994], [8.689, 1.833, 23.226], [0.857, 7.078, 24.321], [7.575, 7.085, 22.931], [6.097, 0.086, 24.314], [4.806, 8.835, 24.678], [2.336, 9.506, 15.964], [0.858, 3.577, 24.321], [2.318, 0.078, 22.921], [4.846, 3.581, 22.726], [6.431, 0.703, 16.899], [8.454, 4.526, 15.948], [8.769, 5.432, 20.95], [6.099, 3.584, 24.314], [7.188, 5.972, 18.244], [3.559, 8.027, 15.43], [7.246, 5.335, 24.744], [3.017, 2.031, 21.117], [2.321, 3.581, 22.924], [10.062, 8.834, 24.698], [9.969, 1.123, 17.652], [1.617, 10.357, 20.165], [2.008, 1.827, 24.739], [6.013, 6.719, 20.494], [6.099, 7.085, 24.311], [5.679, 5.767, 16.11], [8.022, 6.323, 13.709], [0.297, 6.236, 20.784], [4.165, 6.198, 14.894], [8.571, 1.865, 14.186], [3.438, 1.83, 23.207], [7.249, 1.837, 24.749], [7.571, 0.087, 22.932], [4.492, 3.434, 20.19], [7.246, 8.836, 24.745], [3.437, 5.332, 23.206], [7.731, 10.21, 19.649], [2.318, 7.08, 22.92], [8.689, 8.836, 23.225], [3.744, 8.956, 21.116], [9.158, 0.077, 15.99], [3.568, 5.137, 21.029], [4.845, 0.083, 22.726], [10.066, 1.827, 24.695], [10.097, 0.074, 22.74], [0.843, 2.496, 20.873], [0.942, 9.009, 18.904], [0.152, 5.508, 16.958], [3.056, 2.823, 16.69], [6.262, 3.88, 12.782], [1.274, 10.088, 14.399], [6.331, 2.001, 10.914], [6.623, 0.567, 14.888], [8.441, 7.399, 16.207], [5.303, 9.39, 17.416], [2.654, 5.567, 16.192], [6.013, 2.708, 14.984], [4.045, 7.082, 20.257], [1.842, 7.326, 19.984], [8.22, 3.968, 13.882], [1.594, 5.226, 10.121], [7.355, 8.638, 18.452], [8.952, 8.872, 13.619], [2.688, 0.567, 12.022], [4.831, 7.204, 18.082], [9.652, 9.944, 18.867], [10.306, 4.588, 13.89], [3.989, 1.961, 18.892], [9.135, 4.079, 18.422]]}, "structure_after_r2SCAN": {"cell_angstrom": [10.5, 10.5, 30.0], "elements": "Si O O O O O Si O O O O O Si Si O Si O O O Si O O O Si O Si Si Si O O Si Si O Si Si Si O O O Si Si O Si O O Si O O O O O Si O Si O O O O Si O Si O Si O O O O O O O O O O O O O O O Hf Hf O O O O O Hf Hf Hf Hf O O O O O O O Hf O Hf Hf O Hf O Hf Hf O O O O O Hf O O O O O O Hf O O O Hf O O Hf Hf O Hf O O Hf O Hf Hf O Hf O O O O O O Hf Hf O Ba O O Ba Pa Ba Pa O O Pa O Pa O O O Ba O O O O O", "tags": "1101111100111111100001001000011101100010000010000010101010100010111001111112221212212121112122112122222122211121121221121211111222122122111222111111111111111111111111", "positions_angstrom": [[10.359, 2.428, 11.665], [10.406, 2.737, 16.59], [5.498, 1.942, 7.82], [3.42, 7.025, 10.535], [0.518, 2.013, 19.153], [4.53, 6.641, 12.995], [2.303, 6.507, 9.468], [10.158, 6.864, 12.437], [8.62, 5.064, 6.721], [3.021, 6.167, 8.027], [10.402, 1.825, 10.153], [1.35, 3.172, 11.758], [4.433, 6.103, 11.5], [9.64, 4.106, 17.001], [4.446, 1.911, 12.998], [1.23, 6.362, 16.351], [3.883, 0.135, 16.086], [2.45, 4.68, 5.818], [6.457, 4.384, 8.049], [3.416, 8.642, 6.282], [3.221, 0.674, 7.46], [6.367, 8.324, 9.448], [1.993, 8.897, 7.077], [6.089, 3.212, 6.998], [1.042, 10.386, 17.406], [8.752, 9.887, 7.343], [2.376, 6.126, 6.512], [6.188, 8.374, 7.832], [5.011, 3.895, 5.995], [3.964, 1.484, 9.907], [2.124, 4.574, 11.522], [5.063, 3.2, 13.728], [9.232, 0.253, 6.043], [7.064, 7.045, 10.255], [8.682, 7.452, 12.834], [0.744, 7.982, 7.604], [3.233, 3.182, 7.813], [9.786, 8.64, 7.515], [1.138, 7.607, 9.144], [7.53, 5.58, 7.836], [8.826, 3.444, 6.622], [0.48, 1.343, 7.66], [0.002, 1.269, 6.101], [3.533, 9.895, 5.251], [8.036, 6.084, 9.323], [3.462, 3.5, 6.214], [7.404, 2.807, 6.15], [4.726, 8.61, 7.215], [8.807, 0.345, 8.662], [3.287, 2.171, 5.307], [3.951, 4.152, 14.384], [3.953, 1.818, 8.362], [1.235, 7.789, 17.131], [2.821, 0.724, 5.854], [1.859, 5.571, 12.782], [9.991, 2.781, 5.694], [3.752, 4.586, 11.399], [9.069, 2.975, 8.164], [5.568, 5.785, 17.822], [6.768, 6.92, 7.414], [9.789, 1.638, 8.721], [0.836, 6.633, 6.674], [0.446, 5.92, 13.491], [7.237, 9.408, 7.169], [4.669, 4.671, 18.636], [8.975, 3.208, 11.86], [0.08, 1.112, 12.565], [3.229, 7.18, 5.6], [1.272, 0.677, 5.34], [7.889, 7.726, 11.448], [8.158, 1.463, 18.84], [5.87, 6.089, 10.761], [0.662, 6.788, 14.854], [0.786, 4.298, 20.572], [9.144, 1.876, 21.186], [9.961, 5.191, 24.786], [1.904, 5.197, 24.825], [7.472, 3.449, 23.017], [9.829, 0.079, 14.179], [0.756, -0.059, 24.406], [9.842, 7.204, 19.468], [9.998, 3.44, 22.828], [1.905, 8.69, 24.825], [6.298, 3.046, 20.386], [4.706, 5.203, 24.767], [3.46, 0.141, 20.14], [3.336, 8.696, 23.29], [8.185, 3.175, 20.013], [7.785, 6.959, 19.958], [8.11, 8.681, 21.101], [4.707, 1.702, 24.768], [3.22, 9.366, 18.464], [9.998, 6.943, 22.829], [4.747, 6.948, 22.808], [5.588, 10.247, 19.598], [6.272, 8.931, 15.783], [8.589, 5.198, 23.313], [6.688, 0.2, 13.086], [8.589, 1.699, 23.312], [0.756, 6.943, 24.407], [7.474, 6.95, 23.017], [5.997, -0.049, 24.4], [4.706, 8.7, 24.764], [2.287, 9.468, 16.058], [0.758, 3.442, 24.407], [2.218, -0.057, 23.007], [4.746, 3.446, 22.812], [6.346, 0.695, 16.97], [8.442, 4.47, 15.954], [8.683, 5.323, 21.018], [5.999, 3.45, 24.4], [7.115, 5.932, 18.281], [3.422, 7.953, 15.438], [7.146, 5.2, 24.83], [2.922, 1.911, 21.199], [2.221, 3.446, 23.01], [9.961, 8.699, 24.784], [9.892, 1.044, 17.734], [1.518, 10.234, 20.267], [1.908, 1.692, 24.825], [5.947, 6.572, 20.579], [5.999, 6.95, 24.397], [5.552, 5.74, 16.192], [7.995, 6.302, 13.752], [0.232, 6.132, 20.877], [4.084, 6.156, 14.923], [8.574, 1.857, 14.237], [3.338, 1.695, 23.293], [7.149, 1.702, 24.835], [7.47, -0.048, 23.018], [4.412, 3.347, 20.272], [7.146, 8.702, 24.831], [3.337, 5.198, 23.292], [7.706, 10.128, 19.779], [2.218, 6.946, 23.006], [8.588, 8.701, 23.311], [3.666, 8.826, 21.185], [9.052, 0.04, 16.009], [3.466, 5.036, 21.12], [4.745, -0.051, 22.812], [9.966, 1.692, 24.781], [9.997, -0.061, 22.826], [0.739, 2.375, 20.986], [0.868, 8.895, 18.987], [0.096, 5.437, 17.034], [2.998, 2.77, 16.774], [6.222, 3.883, 12.756], [1.237, 10.135, 14.507], [6.336, 1.864, 11.03], [6.632, 0.544, 14.984], [8.354, 7.371, 16.266], [5.262, 9.406, 17.562], [2.568, 5.498, 16.19], [6.092, 2.741, 14.94], [3.985, 6.955, 20.352], [1.778, 7.215, 20.072], [8.156, 3.918, 13.909], [1.576, 5.209, 10.124], [7.273, 8.596, 18.552], [8.946, 8.849, 13.647], [2.665, 0.53, 12.06], [4.776, 7.196, 18.19], [9.579, 9.845, 18.953], [10.23, 4.532, 13.848], [3.904, 1.893, 18.982], [9.028, 4.011, 18.469]]}, "run_times": ["melt and quench of 2 cells with the learned potential PET-MAD, 64 runs (166 atoms): 2,533 to 7,048 s each on 4 vCPUs (AMD EPYC, Intel Xeon).", "r²SCAN relaxation, 128 runs (166 atoms): 292 to 1,799 s each on 16 vCPUs (AMD EPYC, Intel Xeon).", "HSE06 single point, 4 runs (166 atoms): 450 to 884 s each on 16 vCPUs (AMD EPYC, Intel Xeon)."]}